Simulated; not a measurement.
{"material": "Al₀.₁₈₇₅Ga₀.₈₁₂₅P₀.₆₈₇₅Sb₀.₃₁₂₅/Ge on Ge(110)", "family": "junctions between semiconductors of different families", "design": {"substrate": "Ge", "face": "110", "first": "Al0.1875Ga0.8125P0.6875Sb0.3125", "second": "Ge"}, "junction": "Al₀.₁₈₇₅Ga₀.₈₁₂₅P₀.₆₈₇₅Sb₀.₃₁₂₅/Ge on Ge(110)", "substrate": "Ge", "face": "110", "method": "VASP 6.6.1. Each layer is strained to the substrate's lattice and relaxed in r²SCAN+rVV10. Its band edges are HSE06's, plus the shift that spin–orbit coupling gives the valence edge in r²SCAN. A superlattice of the two, relaxed in r²SCAN, lines them up. An alloy's conduction edge is the centre of its lowest unfolded valley. In the first layer, high levels have a lower weight in that centre, which falls to nothing between 1.2 and 1.6 eV above the mean energy of the lower half of the valley's weight. In the first layer, the small cell gives only each valley's mean over its equivalent points, which is split as the same strain splits it in the parent crystals, by their HSE06 runs. A parent with no gap, or with no run under this sign of strain, takes a similar crystal's splitting. An alloy's valence edge comes from the centre of its cell's three top levels, split again by the standard three-band formula, with its parents' calculated splitting under this strain and the cell's own strength of spin–orbit coupling.", "check_against_measurements": {"summary": "Against 14 measured junctions between families, the barrier for holes missed by 0.38 eV on average and by up to 0.75. Ten have germanium or its tin alloy as one side, six of them from one laboratory, and all ten steps came out too large in size. Only two join a III–V to a II–VI, and both came out about 0.2 eV too small. The other two, with silicon and copper chloride, came out 0.6 eV too small, and silicon-rich layers were left out of these rules after that was seen. Ten were measured on (001), where the offset depends on the interface's make-up, and all were calculated on (110). Barriers for electrons missed by 0.34 on average, their changes were no better than predicting none, and the gaps weren't scored.", "properties": {"barrier for holes": {"bar": "missed, with values 0.38 eV off on average against a bar of 0.34, though its error in a change is 0.17 where predicting no change has 0.49", "least_change_taken_as_resolved": "0.65 eV"}}, "failed": {"barrier for electrons": "an error in a change of 0.34 eV, against a bar of 0.17 and 0.33 for predicting no change"}}, "limits": "The atoms are at rest and the interfaces abrupt. Each layer is taken as coherent and uniform, whether or not it could be grown so. This method's gaps are mostly too small, by up to about 0.3 eV in cubic III–V compounds, 0.5 in cubic II–VI ones and 0.9 in ZnO, so it can close a narrow gap that is really open. Real interfaces between families mix and dope each other, which is left out. Against the centre of the top levels in cells of 256 atoms, in r²SCAN without spin–orbit coupling, an alloy's valence edge was mostly within 0.04 eV, but up to 0.12 too low in alloys of very unlike anions, whose highest, partly localised level lay up to 0.18 above it. The small cell also mixes the valleys, so the conduction edge can lie 0.3 eV or more above the cell's lowest level, and is then uncertain by about 0.1. The check against measurements was made without the lower weight of high levels or the parents' splitting of the valleys, so it doesn't test those steps.", "definition": "A barrier is the step in energy that a carrier meets in passing from the first layer into the second, as the mean of the superlattice's two interfaces. For electrons it is the second layer's conduction edge less the first's, and for holes the first layer's valence edge less the second's.", "barriers_eV": {"HSE06": {"electrons": -0.308, "holes": -0.546}, "HSE06 with spin–orbit coupling": {"electrons": -0.308, "holes": -0.521}}, "alignment_as_calculated": "of type I, with both carriers in the second layer, though its smaller barrier is near enough to zero for the method's error to change the type", "first_layer": {"material": "Al0.1875Ga0.8125P0.6875Sb0.3125", "cell": "one special quasirandom structure of 32 atoms", "unstrained_a_by_Vegards_law_A": 5.653, "mean_strain_in_plane_percent": -0.05, "strain_along_growth_axis_percent": 0.04, "mean_tensile_stress_in_plane_GPa": 0.0, "mean_bond_lengths_A": {"Al–P": 2.384, "Al–Sb": 2.599, "Ga–P": 2.391, "Ga–Sb": 2.583}, "band_gap_eV": {"HSE06": 1.666, "HSE06 with spin–orbit coupling": 1.545}, "HSE06_valleys_above_conduction_edge_eV": {"Δ": [0.0, 0.0, 0.0], "X": [0.03, 0.03, 0.03], "L": [0.1, 0.1, 0.09, 0.09], "Γ": [0.27]}, "splitting_of_top_two_valence_bands_from_its_parents_under_this_strain_eV": 0.004, "small_cells_own_highest_level_above_the_valence_edge_eV": 0.104, "structure_before_relaxing": {"cell_A": [[7.99, 0.0, 0.0], [0.0, 11.3, 0.0], [0.0, 0.0, 7.997]], "symbols": ["Al", "P", "Ga", "P", "Ga", "Sb", "Ga", "P", "Al", "P", "Al", "Sb", "Ga", "P", "Ga", "Sb", "Ga", "P", "Ga", "P", "Ga", "P", "Ga", "P", "Ga", "P", "Ga", "P", "Ga", "Sb", "Ga", "Sb"], "positions_A": [[0.0, 0.0, 1.0], [0.0, 1.412, 2.999], [1.998, 2.825, 2.999], [1.998, 4.238, 1.0], [0.0, 0.0, 4.998], [0.0, 1.412, 6.997], [1.998, 2.825, 6.997], [1.998, 4.238, 4.998], [0.0, 5.65, 1.0], [0.0, 7.062, 2.999], [1.998, 8.475, 2.999], [1.998, 9.888, 1.0], [0.0, 5.65, 4.998], [0.0, 7.062, 6.997], [1.998, 8.475, 6.997], [1.998, 9.888, 4.998], [3.995, 0.0, 1.0], [3.995, 1.412, 2.999], [5.993, 2.825, 2.999], [5.993, 4.238, 1.0], [3.995, 0.0, 4.998], [3.995, 1.412, 6.997], [5.993, 2.825, 6.997], [5.993, 4.238, 4.998], [3.995, 5.65, 1.0], [3.995, 7.062, 2.999], [5.993, 8.475, 2.999], [5.993, 9.888, 1.0], [3.995, 5.65, 4.998], [3.995, 7.062, 6.997], [5.993, 8.475, 6.997], [5.993, 9.888, 4.998]]}, "structure_after_relaxing": {"cell_A": [[7.99, 0.0, 0.0], [0.0, 11.3, 0.0], [0.0, 0.0, 7.997]], "symbols": ["Al", "P", "Ga", "P", "Ga", "Sb", "Ga", "P", "Al", "P", "Al", "Sb", "Ga", "P", "Ga", "Sb", "Ga", "P", "Ga", "P", "Ga", "P", "Ga", "P", "Ga", "P", "Ga", "P", "Ga", "Sb", "Ga", "Sb"], "positions_A": [[-0.148, 0.02, 1.178], [-0.019, 1.557, 2.95], [1.998, 2.853, 2.971], [2.003, 4.246, 1.035], [0.012, 0.169, 4.804], [-0.01, 1.49, 7.013], [2.122, 2.964, 7.021], [2.006, 4.235, 4.962], [-0.007, 5.58, 1.007], [-0.032, 6.936, 2.981], [2.022, 8.162, 2.988], [2.002, 9.881, 1.055], [-0.03, 5.6, 4.995], [-0.044, 6.945, 7.023], [1.826, 8.368, 6.988], [2.017, 9.892, 4.928], [4.115, 0.114, 1.01], [4.02, 1.523, 2.984], [5.998, 2.875, 2.99], [5.991, 4.236, 1.027], [4.007, 0.255, 5.015], [4.027, 1.541, 7.031], [5.887, 2.991, 6.989], [5.987, 4.23, 4.956], [4.002, 5.505, 1.124], [4.032, 6.926, 2.973], [5.969, 8.328, 2.905], [5.984, 9.874, 1.074], [4.02, 5.531, 4.858], [4.006, 6.984, 7.007], [6.125, 8.486, 7.143], [5.997, 9.902, 4.974]]}}, "second_layer": {"material": "Ge", "cell": "four atoms", "unstrained_a_by_Vegards_law_A": 5.65, "mean_strain_in_plane_percent": 0.0, "strain_along_growth_axis_percent": -0.0, "mean_tensile_stress_in_plane_GPa": -0.1, "mean_bond_lengths_A": {"Ge–Ge": 2.447}, "band_gap_eV": {"HSE06": 0.812, "HSE06 with spin–orbit coupling": 0.716}, "HSE06_valleys_above_conduction_edge_eV": {"L": [-0.0, -0.0, 0.0, 0.0], "Γ": [0.09], "Δ": [0.24, 0.24, 0.24], "X": [0.44, 0.44, 0.44]}, "r2SCAN_splitting_of_top_two_valence_bands_eV": 0.0, "structure_before_relaxing": {"cell_A": [[3.995, 0.0, 0.0], [0.0, 5.65, 0.0], [0.0, 0.0, 3.995]], "symbols": ["Ge", "Ge", "Ge", "Ge"], "positions_A": [[0.0, 0.0, 0.999], [0.0, 1.412, 2.996], [1.998, 2.825, 2.996], [1.998, 4.238, 0.999]]}, "structure_after_relaxing": {"cell_A": [[3.995, 0.0, 0.0], [0.0, 5.65, 0.0], [0.0, 0.0, 3.995]], "symbols": ["Ge", "Ge", "Ge", "Ge"], "positions_A": [[0.0, 0.0, 0.999], [0.0, 1.412, 2.996], [1.998, 2.825, 2.996], [1.998, 4.238, 0.999]]}}, "superlattice_before_relaxing": {"cell_A": [[7.99, 0.0, 0.0], [0.0, 11.3, 0.0], [0.0, 0.0, 31.975]], "symbols": ["Al", "P", "Ga", "P", "Ga", "Sb", "Ga", "P", "Al", "P", "Al", "Sb", "Ga", "P", "Ga", "Sb", "Ga", "P", "Ga", "P", "Ga", "P", "Ga", "P", "Ga", "P", "Ga", "P", "Ga", "Sb", "Ga", "Sb", "Al", "P", "Ga", "P", "Ga", "Sb", "Ga", "P", "Al", "P", "Al", "Sb", "Ga", "P", "Ga", "Sb", "Ga", "P", "Ga", "P", "Ga", "P", "Ga", "P", "Ga", "P", "Ga", "P", "Ga", "Sb", "Ga", "Sb", "Ge", "Ge", "Ge", "Ge", "Ge", "Ge", "Ge", "Ge", "Ge", "Ge", "Ge", "Ge", "Ge", "Ge", "Ge", "Ge", "Ge", "Ge", "Ge", "Ge", "Ge", "Ge", "Ge", "Ge", "Ge", "Ge", "Ge", "Ge", "Ge", "Ge", "Ge", "Ge", "Ge", "Ge", "Ge", "Ge", "Ge", "Ge", "Ge", "Ge", "Ge", "Ge", "Ge", "Ge", "Ge", "Ge", "Ge", "Ge", "Ge", "Ge", "Ge", "Ge", "Ge", "Ge", "Ge", "Ge", "Ge", "Ge", "Ge", "Ge", "Ge", "Ge", "Ge", "Ge"], "positions_A": [[7.842, 0.02, 1.178], [7.971, 1.557, 2.95], [1.998, 2.853, 2.971], [2.003, 4.246, 1.035], [0.012, 0.169, 4.804], [7.98, 1.49, 7.013], [2.122, 2.964, 7.021], [2.006, 4.235, 4.962], [7.983, 5.58, 1.007], [7.958, 6.936, 2.981], [2.022, 8.162, 2.988], [2.002, 9.881, 1.055], [7.961, 5.6, 4.995], [7.947, 6.945, 7.023], [1.826, 8.368, 6.988], [2.017, 9.892, 4.928], [4.115, 0.114, 1.01], [4.02, 1.523, 2.984], [5.998, 2.875, 2.99], [5.991, 4.236, 1.027], [4.007, 0.255, 5.015], [4.027, 1.541, 7.031], [5.887, 2.991, 6.989], [5.987, 4.23, 4.956], [4.002, 5.505, 1.124], [4.032, 6.926, 2.973], [5.969, 8.328, 2.905], [5.984, 9.874, 1.074], [4.02, 5.531, 4.858], [4.006, 6.984, 7.007], [6.125, 8.486, 7.143], [5.997, 9.902, 4.974], [7.842, 0.02, 9.176], [7.971, 1.557, 10.947], [1.998, 2.853, 10.968], [2.003, 4.246, 9.033], [0.012, 0.169, 12.801], [7.98, 1.49, 15.01], [2.122, 2.964, 15.018], [2.006, 4.235, 12.959], [7.983, 5.58, 9.004], [7.958, 6.936, 10.979], [2.022, 8.162, 10.986], [2.002, 9.881, 9.052], [7.961, 5.6, 12.992], [7.947, 6.945, 15.02], [1.826, 8.368, 14.985], [2.017, 9.892, 12.925], [4.115, 0.114, 9.008], [4.02, 1.523, 10.981], [5.998, 2.875, 10.987], [5.991, 4.236, 9.024], [4.007, 0.255, 13.012], [4.027, 1.541, 15.028], [5.887, 2.991, 14.987], [5.987, 4.23, 12.953], [4.002, 5.505, 9.121], [4.032, 6.926, 10.97], [5.969, 8.328, 10.902], [5.984, 9.874, 9.071], [4.02, 5.531, 12.856], [4.006, 6.984, 15.004], [6.125, 8.486, 15.14], [5.997, 9.902, 12.971], [7.99, 0.0, 16.994], [7.99, 1.412, 18.991], [1.998, 2.825, 18.991], [1.998, 4.238, 16.994], [7.99, 0.0, 20.989], [7.99, 1.412, 22.986], [1.998, 2.825, 22.986], [1.998, 4.238, 20.989], [7.99, 0.0, 24.984], [7.99, 1.412, 26.982], [1.998, 2.825, 26.982], [1.998, 4.238, 24.984], [7.99, 0.0, 28.979], [7.99, 1.412, 30.977], [1.998, 2.825, 30.977], [1.998, 4.238, 28.979], [7.99, 5.65, 16.994], [7.99, 7.062, 18.991], [1.998, 8.475, 18.991], [1.998, 9.888, 16.994], [7.99, 5.65, 20.989], [7.99, 7.062, 22.986], [1.998, 8.475, 22.986], [1.998, 9.888, 20.989], [7.99, 5.65, 24.984], [7.99, 7.062, 26.982], [1.998, 8.475, 26.982], [1.998, 9.888, 24.984], [7.99, 5.65, 28.979], [7.99, 7.062, 30.977], [1.998, 8.475, 30.977], [1.998, 9.888, 28.979], [3.995, 0.0, 16.994], [3.995, 1.412, 18.991], [5.993, 2.825, 18.991], [5.993, 4.238, 16.994], [3.995, 0.0, 20.989], [3.995, 1.412, 22.986], [5.993, 2.825, 22.986], [5.993, 4.238, 20.989], [3.995, 0.0, 24.984], [3.995, 1.412, 26.982], [5.993, 2.825, 26.982], [5.993, 4.238, 24.984], [3.995, 0.0, 28.979], [3.995, 1.412, 30.977], [5.993, 2.825, 30.977], [5.993, 4.238, 28.979], [3.995, 5.65, 16.994], [3.995, 7.062, 18.991], [5.993, 8.475, 18.991], [5.993, 9.888, 16.994], [3.995, 5.65, 20.989], [3.995, 7.062, 22.986], [5.993, 8.475, 22.986], [5.993, 9.888, 20.989], [3.995, 5.65, 24.984], [3.995, 7.062, 26.982], [5.993, 8.475, 26.982], [5.993, 9.888, 24.984], [3.995, 5.65, 28.979], [3.995, 7.062, 30.977], [5.993, 8.475, 30.977], [5.993, 9.888, 28.979]]}, "superlattice_after_relaxing": {"cell_A": [[7.99, 0.0, 0.0], [0.0, 11.3, 0.0], [0.0, 0.0, 31.975]], "symbols": ["Al", "P", "Ga", "P", "Ga", "Sb", "Ga", "P", "Al", "P", "Al", "Sb", "Ga", "P", "Ga", "Sb", "Ga", "P", "Ga", "P", "Ga", "P", "Ga", "P", "Ga", "P", "Ga", "P", "Ga", "Sb", "Ga", "Sb", "Al", "P", "Ga", "P", "Ga", "Sb", "Ga", "P", "Al", "P", "Al", "Sb", "Ga", "P", "Ga", "Sb", "Ga", "P", "Ga", "P", "Ga", "P", "Ga", "P", "Ga", "P", "Ga", "P", "Ga", "Sb", "Ga", "Sb", "Ge", "Ge", "Ge", "Ge", "Ge", "Ge", "Ge", "Ge", "Ge", "Ge", "Ge", "Ge", "Ge", "Ge", "Ge", "Ge", "Ge", "Ge", "Ge", "Ge", "Ge", "Ge", "Ge", "Ge", "Ge", "Ge", "Ge", "Ge", "Ge", "Ge", "Ge", "Ge", "Ge", "Ge", "Ge", "Ge", "Ge", "Ge", "Ge", "Ge", "Ge", "Ge", "Ge", "Ge", "Ge", "Ge", "Ge", "Ge", "Ge", "Ge", "Ge", "Ge", "Ge", "Ge", "Ge", "Ge", "Ge", "Ge", "Ge", "Ge", "Ge", "Ge", "Ge", "Ge"], "positions_A": [[7.829, 0.007, 1.06], [7.967, 1.486, 2.899], [2.003, 2.781, 2.973], [2.004, 4.183, 1.034], [0.003, 0.093, 4.753], [7.977, 1.403, 6.976], [2.118, 2.88, 6.993], [2.0, 4.162, 4.952], [7.985, 5.514, 1.056], [7.956, 6.839, 3.028], [2.011, 8.062, 2.945], [1.997, 9.827, 1.036], [7.957, 5.519, 5.019], [7.946, 6.878, 7.021], [1.82, 8.303, 6.962], [2.013, 9.816, 4.881], [4.128, 0.027, 1.111], [4.016, 1.451, 3.038], [5.986, 2.804, 2.985], [5.983, 4.183, 1.016], [4.004, 0.176, 5.035], [4.022, 1.46, 7.033], [5.883, 2.905, 6.971], [5.983, 4.157, 4.947], [3.997, 5.53, 0.947], [4.026, 6.826, 2.91], [5.973, 8.223, 2.863], [5.98, 9.8, 1.057], [4.013, 5.455, 4.821], [4.0, 6.918, 6.967], [6.124, 8.413, 7.095], [5.99, 9.823, 4.919], [7.838, -0.057, 9.147], [7.965, 1.476, 10.926], [1.995, 2.77, 10.905], [1.997, 4.171, 8.987], [0.008, 0.069, 12.776], [7.994, 1.462, 14.959], [2.136, 2.94, 14.927], [2.005, 4.156, 12.868], [7.981, 5.504, 8.985], [7.952, 6.86, 10.95], [2.014, 8.082, 10.987], [1.998, 9.801, 9.046], [7.976, 5.516, 12.951], [7.992, 6.927, 14.949], [1.832, 8.415, 15.129], [2.01, 9.797, 12.948], [4.113, 0.032, 8.985], [4.018, 1.446, 10.938], [5.993, 2.805, 10.949], [5.988, 4.164, 8.992], [3.999, 0.151, 12.94], [3.992, 1.461, 14.923], [5.855, 2.924, 14.951], [5.987, 4.152, 12.914], [3.996, 5.434, 9.085], [4.028, 6.849, 10.947], [5.964, 8.251, 10.847], [5.982, 9.797, 9.021], [4.009, 5.452, 12.841], [3.988, 6.976, 14.975], [6.152, 8.406, 15.093], [5.99, 9.809, 12.914], [7.995, 0.011, 17.131], [7.993, 1.49, 19.058], [1.99, 2.897, 18.993], [2.014, 4.274, 16.971], [7.995, 0.081, 21.047], [7.993, 1.504, 23.027], [2.0, 2.917, 23.017], [2.003, 4.315, 20.999], [7.996, 0.084, 25.013], [7.999, 1.488, 27.01], [2.0, 2.909, 27.044], [2.002, 4.32, 25.032], [7.993, 0.1, 29.016], [7.959, 1.447, 31.054], [1.993, 2.844, 31.051], [1.998, 4.321, 29.06], [7.991, 5.681, 16.969], [7.994, 7.17, 18.948], [2.012, 8.584, 19.042], [1.989, 9.92, 17.009], [7.993, 5.736, 20.957], [7.994, 7.137, 22.982], [2.005, 8.549, 23.011], [2.001, 9.974, 21.035], [7.994, 5.734, 24.998], [7.999, 7.147, 27.001], [2.002, 8.57, 26.977], [2.001, 9.973, 24.989], [7.981, 5.741, 29.009], [7.973, 7.055, 31.073], [1.994, 8.423, 30.837], [1.998, 9.975, 28.967], [3.995, 0.066, 16.895], [3.997, 1.486, 18.934], [6.004, 2.895, 18.995], [5.98, 4.272, 16.979], [3.999, 0.087, 20.971], [4.001, 1.505, 22.983], [6.0, 2.918, 23.009], [5.996, 4.314, 20.995], [3.998, 0.088, 24.994], [3.994, 1.487, 27.014], [5.998, 2.891, 27.017], [5.997, 4.317, 25.02], [3.997, 0.096, 29.038], [4.028, 1.455, 31.091], [5.999, 2.9, 30.99], [5.995, 4.327, 28.998], [3.997, 5.64, 17.196], [3.998, 7.171, 19.075], [5.985, 8.584, 19.033], [6.006, 9.921, 16.986], [4.001, 5.729, 21.037], [4.002, 7.137, 23.029], [5.996, 8.555, 23.031], [5.997, 9.973, 21.039], [4.001, 5.73, 25.021], [3.994, 7.149, 27.003], [5.995, 8.559, 27.036], [5.997, 9.97, 25.031], [4.008, 5.732, 28.987], [4.014, 7.064, 31.017], [5.996, 8.529, 31.015], [5.997, 9.983, 29.037]]}, "run_times": ["r²SCAN+rVV10 relaxation of a strained layer in VASP, 2 runs (4 to 32 atoms): 65 to 1,645 s each on 16 vCPUs (AMD EPYC, Intel Xeon).", "r²SCAN and HSE06 levels of a strained layer in VASP, 2 runs (4 to 32 atoms): 246 to 2,137 s each on 16 vCPUs (AMD EPYC, Intel Xeon).", "r²SCAN levels of a strained layer, without and with spin–orbit coupling, in VASP, 2 runs (4 to 32 atoms): 62 to 557 s each on 16 vCPUs (AMD EPYC, Intel Xeon).", "r²SCAN relaxation of the superlattice in VASP (128 atoms): 4,154 s on 60 vCPUs (AMD EPYC)."]}